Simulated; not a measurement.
{"formula": "PtAuZn", "space_group": "P2/m", "property": "orbital make-up of the electronic states", "method": {"name": "r²SCAN, with Löwdin's projections of the states", "program": "our DFT code", "known_error": "In our tests on 61 crystals, our DFT code and VASP agreed within 0.05 eV on a centre and 1 point on a share nine times in ten, but another choice of orbitals often changes a share by 10 to 60% of itself, and typically moves a centre by 0.1 eV, or by 0.3 for an early metal's d and 0.7 for a metal's p."}, "notes": ["Our DFT code projects the states on free atoms' orbitals, made orthogonal by Löwdin's method, and our own script averages over energy, so counts and shares are approximate.", "A shell's centre is the mean energy of the middle 80% of its filled states, over all its element's atoms, and its marks are the means around their 10% and 90% points. Its count includes its share of the bonds, so a formally empty shell has one too.", "In our tests against measurement (in arXiv:1505.05245 and arXiv:2007.11150), r²SCAN put the d states of Zn and Cd 1.6 to 3.2 eV too high.", "Energies are from the Fermi level, and states are counted down to −12 eV, or −17 for Zn 3d. A shell may have gaps between its marks, so its centre is a mean and needn't be a level. Weight in a distant band can pull a mark far out, and the centre too.", "Densities of states are of both spins, and are converged to about 5%, except beside narrow peaks and in dips. Those at the Fermi level are averaged over about 0.1 eV, so beside a steep edge they take in its tail.", "These states are calculated without spin–orbit coupling, which would split Au 5d and Pt 5d."], "caution": "Some of these results are doubtful; see the notes after them.", "structure": {"cell": {"a": 4.66, "b": 2.915, "c": 6.814, "beta": 93.82}, "sites": [["Pt", "2m", 0.2944, 0, 0.6496], ["Au", "1a", 0, 0, 0], ["Au", "1e", 0.5, 0.5, 0], ["Zn", "2n", 0.1987, 0.5, 0.3374]], "relaxed_in": "r²SCAN", "starting_structure": "a calculated one from the Alexandria database"}, "values": {"filled_shells": {"Pt 5d": {"electrons_per_atom": 9.3, "centre_eV": -3.11, "lower_mark_eV": -5.8, "upper_mark_eV": -1.4}, "Au 5d": {"electrons_per_atom": 9.7, "centre_eV": -4.8, "lower_mark_eV": -7.0, "upper_mark_eV": -2.4}, "Zn 3d": {"electrons_per_atom": 10.0, "centre_eV": -7.44, "lower_mark_eV": -7.8, "upper_mark_eV": -6.4}}, "states_at_the_fermi_level_per_eV_per_atom": 0.22, "mean_states_per_eV_per_atom_in_ranges_from_the_fermi_level": {"−1.5 to 0 eV": 0.44, "−0.3 to 0 eV": 0.22, "0 to 0.3 eV": 0.24, "0 to 1.5 eV": 0.28}, "shares_at_the_fermi_level_percent": {"Pt 5d": 25, "Au 5d": 11, "Zn 3d": 1, "the rest": 63}, "states_at_the_fermi_level_per_eV_per_atom_of_its_element": {"Pt 5d": 0.17, "Au 5d": 0.076, "Zn 3d": 0.007}}, "ground_state": {"method": "r²SCAN", "program": "our DFT code", "energy_above_hull_meV_per_atom": 83, "magnetic_order": "none"}, "notes_on_the_results": {"notes": ["Within 1.5 eV of the Fermi level the density of states, per eV and atom and averaged over about 0.1 eV, is highest (1.19) at the lower end of that range. Within 1.5 eV of the Fermi level it is lowest (0.22) at −0.15 eV.", "The rest of the states lies in shells that aren't named, such as most elements' outer s, or in no orbital, as between the atoms. At the Fermi level it is so large that the named shells are a poor description. Most metals' empty p shells aren't projected on, so their neighbours' counts and shares take in part of that weight."]}, "run_times": {"this_property": ["Our DFT code, r²SCAN single point with density of states (6 atoms, 576 k-points, 3,080-point k-mesh for the density of states): 48 s on 16 vCPUs (Intel Xeon)."]}}